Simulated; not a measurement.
{"formula": "Ti8CoAu3", "space_group": "P4/mmm", "property": "altermagnetism and spin splitting", "method": {"name": "r²SCAN", "program": "dft", "known_error": "Its classing of a given order agreed with a second analysis for all 137 antiferromagnets in our tests, so it is as sure as the calculated order and structure."}, "notes": ["The values leave out spin–orbit coupling.", "The remaining notes are on the crystal's structure and ground state.", "r²SCAN puts the magnetic metals Cr, Fe and Co too low in energy beside many of their compounds, so one that has been made can seem unstable, most of all where that element is among its competing phases.", "r²SCAN can give a metal moments that are too large, or that the real one lacks, and can choose the wrong order."], "caution": "The crystal's structure or ground state is in some doubt; see the notes after the results.", "structure": {"cell": {"a": 3.001, "c": 21.764}, "sites": [["Ti", "2g", 0, 0, 0.1535], ["Ti", "2g", 0, 0, 0.3279], ["Ti", "2h", 0.5, 0.5, 0.0687], ["Ti", "2h", 0.5, 0.5, 0.413], ["Co", "1a", 0, 0, 0], ["Au", "1b", 0, 0, 0.5], ["Au", "2h", 0.5, 0.5, 0.2413]], "relaxed_in": "r²SCAN", "starting_structure": "a guess, made by putting other elements into a structure that a learned potential had relaxed, and scaling its cell"}, "values": {"is_altermagnet": false, "largest_spin_moment_within_a_sphere_μB": 1.24}, "ground_state": {"method": "r²SCAN", "program": "dft", "energy_above_hull_meV_per_atom": 62, "magnetic_order": "antiferromagnetic", "kind_of_order_is_decided_in_this_method": false}, "notes_on_the_results": {"notes": ["In the calculated order, spins are parallel out to 21.64 Å, and opposed in all of the Co–Co pairs at 21.76 Å and in none at 21.85 Å. The real crystal's pattern can be another.", "It isn't an altermagnet, since a translation takes one spin's atoms to the other's, which makes the two spins' bands the same at every k-point. None of the orders that were searched is one.", "The remaining notes are on the crystal's structure and ground state.", "The magnetic order is undecided, since the lowest states are too close to rank with confidence."]}}